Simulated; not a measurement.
{"formula": "Bi2S3", "space_group": "C2/m", "property": "band gap under pressure", "method": {"name": "r²SCAN+rVV10, from cells of slightly less and more volume with the shape and atoms relaxed, at 0 K", "program": "dft", "known_error": "In our tests of r²SCAN on nine mostly stiff crystals without moments, the gap's dE/d ln V was on average 1.0 eV from the measured one and its dE/dP 7 meV per GPa, though a soft crystal's error per GPa can be many times that."}, "notes": ["Its molecules, chains or layers are only weakly bound to one another, so the modulus, and any slope per GPa, is rough.", "The slopes leave out spin–orbit coupling, which can change them.", "The remaining notes are on the crystal's structure and ground state.", "Without spin–orbit coupling, the gap in r²SCAN+rVV10 of a compound of Pb, Bi or Po can be far wider than the real one, as it is in PbTe and Bi₂Te₃.", "With spin–orbit coupling a gap in r²SCAN+rVV10 is usually too narrow, so it needn't be nearer the real one than the gap without."], "caution": "Some of these results are doubtful; see the notes after them.", "values": {"gap_slope_with_pressure_meV_per_GPa": -79.3, "gap_slope_with_log_volume_eV": 1.63, "least_direct_gap_slope_with_log_volume_eV": 1.26, "hydrostatic_bulk_modulus_GPa": 20.5}, "measured": ["Measured on Bi2S3 (Pnma): bulk modulus 38.9 GPa (powder, pressure-volume equation of state).", "Measured on Bi2S3 (Pnma): bulk modulus 36.6 GPa."], "structure": {"cell": {"a": 14.518, "b": 3.976, "c": 9.397, "beta": 95.62}, "sites": [["Bi", "4i", 0.1207, 0, 0.4892], ["Bi", "4i", 0.3171, 0, 0.8707], ["S", "4i", 0.135, 0, 0.9416], ["S", "4i", 0.2623, 0, 0.3412], ["S", "4i", 0.4606, 0, 0.6766]], "relaxed_in": "r²SCAN+rVV10", "starting_structure": "a guess, made by putting other elements into a known structure and scaling its cell"}, "ground_state": {"method": "r²SCAN+rVV10", "program": "dft", "energy_above_hull_meV_per_atom": 60, "band_gap_eV": 1.44, "band_gap_with_spin_orbit_eV": 0.91, "magnetic_order": "none"}, "notes_on_the_results": {"notes": ["With 2% less and more volume (steps of 0.02 in ln V), and the shape and atoms relaxed, the pressure changes by +0.45 and −0.37 GPa, which is a bulk modulus of 20.5 GPa. Each 1% of volume changes a by 0.42%, b by 0.06% and c by 0.48%, and the angles too.", "The r²SCAN+rVV10 gap changes by −37 meV when squeezed and by +29 meV when stretched, so dE/d ln V is 1.63 eV and dE/dP is −79.3 meV per GPa.", "The least direct gap changes by −27 meV when squeezed and by +24 meV when stretched, so its dE/d ln V is 1.26 eV and its dE/dP is −61.5 meV per GPa.", "In this method a strain lowers the structure's energy, so it is mechanically unstable, and these results are for it with its symmetry kept.", "The remaining notes are on the crystal's structure and ground state.", "The crystal's relaxation moved far from the starting structure.", "The crystal lies 60 meV per atom above another structure of this formula, a measured one (COD 9003474) in space group Pnma."]}, "run_times": {"this_property": ["r²SCAN+rVV10 relaxation in a fixed cell, 9 runs (10 atoms, 144 k-points): from 9 s (3 steps) to 22 s (7 steps) on 16 vCPUs (AMD EPYC), summing to 2.2 min.", "r²SCAN+rVV10 single point with band energies (10 atoms, 40 k-points, bands at 34 k-points): 13 s on 4 vCPUs (AMD EPYC).", "r²SCAN+rVV10 single point with band energies, 2 runs (10 atoms, 40 k-points, bands at 64 k-points): 7 s each on 16 vCPUs (AMD EPYC).", "Together these used 40 vCPU-minutes."]}}